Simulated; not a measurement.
{"formula": "LiInO2", "space_group": "I4_1/amd", "property": "lattice thermal conductivity", "of": {"temperature_K": 300}, "method": {"name": "the phonons' Boltzmann equation with three-phonon, four-phonon and isotope scattering, and wave-like tunnelling between branches, on forces from r²SCAN", "program": "The DFT code, phono3py 4.13 and FourPhonon 1.3, with our own scripts for the force constants", "known_error": "In our tests near 300 K, some in PBEsol, crystals that were too anharmonic for this method or had imaginary modes came out at 0.3 to 4 times the measured value."}, "notes": ["The crystal is taken as perfectly ordered, and any mixing of its elements on one kind of site, as in a solid solution, would usually lower the conductivity, and greatly if their masses differ widely.", "Wavevectors q are in the reciprocal axes of the conventional cell.", "The remaining notes are on the crystal's structure and ground state.", "The gap in r²SCAN is typically 20 to 30% too narrow, by our tests."], "caution": "Some of these results are doubtful; see the notes after them.", "structure": {"origin_choice": 2, "cell": {"a": 4.325, "c": 9.319}, "sites": [["Li", "4a", 0, 0.75, 0.125], ["In", "4b", 0, 0.25, 0.375], ["O", "8e", 0, 0.25, 0.141]], "relaxed_in": "r²SCAN", "starting_structure": "a calculated one from the Materials Project"}, "values": {"conductivity_W_per_m_K": null}, "ground_state": {"method": "r²SCAN", "program": "dft", "energy_above_hull_meV_per_atom": 0, "magnetic_order": "none"}, "notes_on_the_results": {"notes": ["The conductivity isn't settled, since at 300 K the calculated widths of its phonons are on average 19.4% of their frequencies, counting none as over 100%, and we trust this perturbation theory only up to 8%. Without four-phonon scattering, whose calculated rates are unsure once they are so high, the mean width would be 5.4%. The fitted force constants give no imaginary phonon.", "The solution itself came to 2.01 W/(m K), as a mean over directions. That and the figures below may be far off, and count as no values. In our tests, crystals that were too anharmonic mostly came out at 0.4 to 0.9 times their measured conductivities, but CuI at 4 times. The force constants were fitted to the forces in 90 randomly displaced supercells, with Born charges found by perturbation theory with r²SCAN.", "By direction, the solution came to 2.01 W/(m K) in the plane of a and b, and 2.01 along c.", "The heat capacity is 3.10 MJ/(m³ K). In displacements as large as classical thermal motion's, the cubic forces are 16% of the harmonic ones. The strongest bonds set that figure, which says little of a loosely held atom. Over all the modes, most of which carry little heat, the phonons' widths are on average 19.4% of their frequencies, and would be 5.4% without four-phonon scattering. Four-phonon collisions make 44% of the scattering of those that carry the heat.", "Half of the heat is carried by phonons below 75 cm⁻¹, and nine tenths below 443, in a spectrum that reaches 670. Half is carried by free paths of over 5.9 nm, in modes that hold 0.69% of the heat capacity. Half is carried by phonons that are faster than 3.2 km/s, and half by those that live longer than 1.4 ps. These medians follow whichever modes still carry the heat, so more scattering can raise them.", "By frequency, in steps of 50 cm⁻¹ from zero, the shares of the heat are 24, 37, 7, 7, 4, 4, 2, 2, 3 and 5%, with 5% above 500. By branch, counted from the lowest at each wavevector, the first 6 carry 8, 46, 11, 2, 3 and 3%, and the other 18 together 27%.", "These are the 8 modes with the largest shares of the heat on this mesh of 1,210 wavevectors, each with its number of equivalent wavevectors, its frequency, speed and lifetime, and their joint share: branch 2 at q = (1/11, 0, 0), ×4, 27 cm⁻¹, 3.8 km/s, 25 ps, 7.3%; branch 2 at q = (2/11, 0, 1/5), ×8, 58 cm⁻¹, 3.3 km/s, 23 ps, 7.0%; branch 2 at q = (1/11, 0, 1/5), ×8, 37 cm⁻¹, 3.6 km/s, 8.6 ps, 4.0%; branch 2 at q = (2/11, 0, 0), ×4, 53 cm⁻¹, 3.4 km/s, 24 ps, 4.0%; branch 2 at q = (1/11, 0, 2/5), ×8, 56 cm⁻¹, 3.2 km/s, 12 ps, 3.2%; branch 2 at q = (0, 0, 1/5), ×2, 26 cm⁻¹, 3.5 km/s, 22 ps, 2.8%; branch 1 at q = (0, 0, 1/5), ×2, 26 cm⁻¹, 3.5 km/s, 22 ps, 2.8%; branch 2 at q = (2/11, 0, 2/5), ×8, 71 cm⁻¹, 3.0 km/s, 11 ps, 2.6%. The modes nearest Γ also stand for the longer waves that the mesh misses, so their shares, and those of the lowest frequencies, depend on the mesh. The four-phonon rates are sampled at random, so the lifetime and share of a mode that is scattered mostly that way can be far off.", "It would be 180% higher without four-phonon scattering, the same with one isotope of each element, and 2% higher by relaxation times. The rise without four-phonon scattering is more than those collisions' share suggests, partly since it rests on modes with little other scattering, which are sampled coarsely. Tunnelling between modes gives 30% of it, or 0.61 W/(m K), which is left out of the shares of the heat above. Our own correction for the longest sound waves, which phono3py's mesh samples poorly, gives 8% of the conductivity. In grains of 100 nm, whose walls scatter every phonon, it is 1.75 W/(m K), or 87% as much. That includes 0.61 W/(m K) of tunnelling, which was calculated again with the walls' scattering added to the modes' widths. Of the heat in those grains, tunnelling aside, half is carried below 95 cm⁻¹ and nine tenths below 466, and the lowest three branches carry 58%. Tunnelling isn't calculated again for the mean values without four-phonon scattering and with one isotope of each element, but is held at 0.61 W/(m K).", "By the fitted force constants, the lowest optical mode at Γ is 129 cm⁻¹, moving the atoms mostly along c, with 52% of its kinetic energy on Li, 36% on In and 12% on O; and the lowest mode of the waves that double the cell, at q = (1/2, 0, 1/2), is 68 cm⁻¹, moving the atoms mostly along c, with 62% of its kinetic energy on In, 23% on Li and 15% on O. A mode can be low because its atoms are heavy, so these shares needn't show which atom is held most loosely.", "At 300 K its phonons are strongly damped. Heat then also shifts their frequencies, which is left out, and can change the value by a third or more.", "A separate calculation of its harmonic spectrum, by frozen waves, found no imaginary mode at its own wavevectors."]}, "run_times": {"this_property": ["Drawing of randomly displaced supercells: 2 s on 4 vCPUs (Intel Xeon).", "r²SCAN single point, 94 runs: from 4 s (24 atoms, 9 k-points) to 35 s (40 atoms, 16 k-points) on 4 vCPUs (Intel Xeon), summing to 18 min.", "r²SCAN DFPT permittivity and Born charges with their ground state (8 atoms, 128 k-points, further k-points of its own for the field's response): 11 s on 4 vCPUs (Intel Xeon).", "phono3py and FourPhonon, phonon Boltzmann transport with three-phonon scattering and randomly sampled four-phonon processes, after a fit of force constants to given forces (8 atoms, 1,210 three-phonon q-points): 3.3 min on 16 vCPUs (AMD EPYC).", "Together these used 2.1 vCPU-hours."]}}